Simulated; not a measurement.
{"formula": "KBi(NO3)Cl3", "space_group": "P2_1/c", "property": "refractive index and optical absorption", "method": {"name": "r²SCAN with spin–orbit coupling, by independent particles, with the shift that would give HSE06's gap without the coupling, and without excitons, local fields or phonons", "program": "dft", "known_error": "In our tests it missed 15 measured gaps of compounds of Tl, Pb or Bi by 0.4 eV on average, mostly too low, and eight refractive indices were 4% too high."}, "notes": ["Each transition is smeared by 0.1 eV, which limits how well an onset is placed.", "The nitrate ion also absorbs light near 4.1 eV, by an excitation within the ion, which a band gap leaves out (in water at 303 nm: Holliman et al., 2017, Sci. Rep. 7, 11105).", "The remaining notes are on the crystal's structure and ground state.", "With spin–orbit coupling a gap in r²SCAN is usually too narrow, so it needn't be nearer the real one than the gap without."], "caution": "The crystal's structure or ground state is in some doubt; see the notes after the results.", "structure": {"cell": {"a": 9.204, "b": 8.69, "c": 9.565, "beta": 103.48}, "sites": [["K", "4e", 0.1396, 0.1025, 0.2982], ["Bi", "4e", 0.3497, 0.5911, 0.2994], ["N", "4e", 0.1746, 0.6997, 0.5415], ["Cl", "4e", 0.1418, 0.0778, 0.641], ["Cl", "4e", 0.3646, 0.1411, 0.9782], ["Cl", "4e", 0.4596, 0.5469, 0.814], ["O", "4e", 0.1151, 0.6244, 0.4322], ["O", "4e", 0.1217, 0.7987, 0.1503], ["O", "4e", 0.2927, 0.7254, 0.0421]], "relaxed_in": "r²SCAN", "starting_structure": "a calculated one from the Materials Project"}, "values": {"refractive_index_at_long_wavelengths": 1.88, "electronic_permittivity": 3.55, "refractive_index_at_589_nm": 1.94, "refractive_index_at_589_nm_by_polarisation": {"along b": 1.91, "at 17° from a": 1.95, "at 30° from c": 1.97}, "birefringence_at_long_wavelengths": 0.062, "birefringence_at_589_nm": 0.069, "abbe_number": 21, "onset_of_direct_absorption_at_1_per_μm_eV": 4.17, "onset_above_band_gap_eV": 0.0, "onset_of_direct_absorption_at_10_per_μm_eV": 4.41, "direct_absorption_at_589_nm_per_μm": 0, "efficiency_of_an_ideal_solar_cell_0.5_μm_thick_by_direct_absorption_percent": 0.0}, "ground_state": {"method": "r²SCAN", "program": "dft", "energy_above_hull_meV_per_atom": 0, "magnetic_order": "none"}, "notes_on_the_results": {"notes": ["Every transition is moved up by 0.87 eV, which without the coupling would make the least direct gap 4.80 eV, as in HSE06. The coupling narrows r²SCAN's least direct gap by 0.63 eV, to 3.31 eV, which the shift makes 4.17 eV. It narrows r²SCAN's band gap by 0.62 eV, and the same change turns the 4.79 eV in HSE06 into 4.17 eV.", "Up to 11 eV, the mean ε₂, smoothed by 0.1 eV, has peaks of 3.1 at 5.1 eV and 5.1 at 6.8 eV.", "Without the coupling, by the same functional and shift, absorption would reach 1 per μm at 4.80 eV, which is 0.01 eV above its band gap of 4.79 eV; the index at 589 nm would be 1.90; the Abbe number would be 26.2; a film's efficiency would be 0.0%.", "HSE06's own gap with the coupling is 3.99 eV, where this spectrum takes 4.17.", "The remaining notes are on the crystal's structure and ground state.", "The crystal's relaxation moved far from the starting structure.", "The ground state's band edges weren't searched for again with spin–orbit coupling, so its gap with that may be too wide.", "Without spin–orbit coupling, a wide gap in r²SCAN of an oxide of Bi is typically within about 10% of the measured edge of absorption."]}, "run_times": {"this_property": ["r²SCAN single point (36 atoms, 18 k-points): 22 s on 4 vCPUs (AMD EPYC).", "HSE06 single point with band energies (36 atoms, 8 k-points, bands at 5 k-points): 32 s on 32 vCPUs (AMD EPYC).", "r²SCAN+SOC single point with band energies (36 atoms, 18 k-points, with a search for the band edges over many further k-points): 33 s on 16 vCPUs (AMD EPYC).", "r²SCAN+SOC single point with independent-particle optics (36 atoms, 24 k-points, 192-point k-mesh for the optics, 554 bands): 9.4 min on 16 vCPUs (AMD EPYC).", "r²SCAN single point with independent-particle optics, 2 runs (36 atoms, 24 k-points, 277 bands): 46 s (12-point k-mesh for the optics, k·p interpolation between the k-points) and 85 s (192-point k-mesh for the optics) on 16 vCPUs (AMD EPYC).", "Together these used 3.5 vCPU-hours."]}}